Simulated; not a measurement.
{"formula": "MgWO4", "space_group": "P2/c", "property": "the gap and the moments in HISS, a hybrid with two range separations", "method": {"name": "a middle-range hybrid, starting from the crystal as relaxed in r²SCAN", "program": "dft", "run_in": "HISS", "in_general": "HISS has exact exchange only at middle range (Lucero et al., 2012). Spin–orbit coupling and zero-point motion are left out. Allowing for those, in our tests it usually beat HSE06 in main-group semiconductors above 1.5 eV (tetrahedral ones mostly within 0.3), copper and silver halides, and wide-gap ionic crystals, though there it stays too narrow. Narrower gaps were too wide, and transition-metal oxides' by up to 3 eV. The DFT code gives the levels and the moments, and our own scripts find the band edges among them.", "caveats": ["The authors of HISS fitted its three parameters partly to the band gaps of a small set of solids, and this crystal may have been among them."]}, "notes": ["The DFT code calculated the crystal as relaxed in r²SCAN, with no atom moved, in HISS, which has exact exchange only at middle range, on PBE: at most 36%, where two electrons are 0.8 Å apart, and none where they meet or are far apart."], "values": {"band_gap_by_HISS_in_eV": 5.64, "excess_of_the_least_direct_gap_over_the_band_gap_by_HISS_in_eV": 0.1}, "structure": {"cell": {"a": 4.685, "b": 5.687, "c": 4.923, "beta": 90.5}, "sites": [["Mg", "2e", 0, 0.1712, 0.25], ["W", "2f", 0.5, 0.6827, 0.25], ["O", "4g", 0.243, 0.1229, 0.5995], ["O", "4g", 0.284, 0.3925, 0.0634]], "relaxed_in": "r²SCAN", "starting_structure": "a measured one from the Crystallography Open Database"}, "notes_on_the_results": {"notes": ["Band gap (HISS): 5.64 eV, indirect, from a point near k = (0.31, 0, −0.3) to the zone-boundary point k = (0, 0.5, 0). The least direct gap is 5.74 eV, at the zone-boundary point k = (0, 0.5, 0). r²SCAN's own gap is 3.80 eV, from the zone-boundary point k = (0.5, 0, 0) to the zone-boundary point k = (0, 0.5, 0), and its least direct gap is 3.88 eV. Here k is in the reciprocal axes of the conventional cell."]}, "run_times": {"this_calculation": ["HISS single point with band energies (12 atoms, 48 k-points, bands at 7 k-points): 33 s on 16 vCPUs (AMD EPYC)."]}}